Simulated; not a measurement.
{"formula": "Ba2Pd2In3", "space_group": "C2/m", "property": "relaxed structure and formation energy", "method": {"name": "r²SCAN", "program": "dft", "known_error": "On alloys and other crystals with few anions or none in our tests, it missed measured formation enthalpies by 0.05 eV per atom and volumes by 1.5% on average. Its competing phases and elements may have used any of our builds. Put on one zero, their energies agreed within 0.13 meV per atom in nine of ten, but about one magnetic run in fifty ended in another state."}, "notes": ["A learned potential took the relaxation's first steps, and DFT finished it. No distortion of lower symmetry was looked for, except any that an order of spins or orbitals brings, so the crystal may be unstable against one.", "The hull is built from a list of measured and predicted phases of these elements, in the same method. Most of those were relaxed by a learned potential and then loosely by DFT, which in a few left the potential's cell as it was.", "In our tests the cohesive energies of 22 transition metals missed by 0.4 eV per atom on average, and a compound carries its elements' errors in proportion.", "The states at the Fermi level are averaged over about 0.1 eV.", "A label such as In1 counts that element's sites, in the structure's order.", "The formation energy is relative to bcc Ba, fcc Pd (ferromagnetic in r²SCAN, unlike the real metal; the moments lower that metal by about 10 meV per Pd atom) and tetragonal In.", "Our list of phases has no other structure of this formula, so none was compared."], "values": {"formation_energy_eV_per_atom": -0.652, "energy_above_hull_meV_per_atom": 34, "cohesive_energy_eV_per_atom": 3.43, "band_gap_eV": 0.0, "states_at_fermi_level_per_eV_per_atom": 0.53, "unenhanced_sommerfeld_coefficient_mJ_per_K2_per_mol_of_atoms": 1.26, "density_g_per_cm3": 7.16, "volume_Å3_per_atom": 27.55, "magnetic_order": "none", "dimensions_of_bonding": 3, "is_polar": false, "nearest_neighbours_Å": {"Pd–In": 2.77, "Ba–Pd": 3.29}, "neighbours": {"Ba": "4 Pd (1 at 3.29, 2 at 3.54 and 1 at 3.65 Å), 8 In at 3.60 to 3.81 Å and 3 Ba (1 at 3.95 and 2 at 4.10 Å)", "Pd": "5 In (2 at 2.77, 1 at 2.82 and 2 at 2.88 Å), 1 Pd at 3.22 Å and 4 Ba (1 at 3.29, 2 at 3.54 and 1 at 3.65 Å)", "In1": "4 Pd at 2.77 Å, 2 In at 3.12 Å and 6 Ba (2 at 3.80 and 4 at 3.81 Å) [icosahedron]", "In2": "3 Pd (1 at 2.82 and 2 at 2.88 Å), 3 In (2 at 3.07 and 1 at 3.12 Å) and 5 Ba (2 at 3.60, 2 at 3.72 and 1 at 3.73 Å)"}, "lowest_mixture_of_other_formulas": [{"formula": "BaPdIn2", "space_group": "Cmcm", "share_of_atoms": 0.571, "formation_energy_eV_per_atom": -0.685, "structure_is_from": "the Materials Project"}, {"formula": "BaPdIn", "space_group": "C2/m", "share_of_atoms": 0.429, "formation_energy_eV_per_atom": -0.687, "structure_is_from": "Alexandria"}], "energy_above_that_mixture_meV_per_atom": 34}, "structure": {"cell": {"a": 12.033, "b": 4.495, "c": 8.246, "beta": 120.17}, "sites": [["Ba", "4i", 0.3647, 0, 0.2331], ["Pd", "4i", 0.3724, 0, 0.7958], ["In", "2a", 0, 0, 0], ["In", "4i", 0.1497, 0, 0.4371]], "relaxed_in": "r²SCAN", "before_relaxation": {"source": "a calculated one from the Alexandria database", "space_group": "C2/m", "cell": {"a": 12.025, "b": 4.521, "c": 8.295, "beta": 119.25}, "sites": [["Ba", "4i", 0.3628, 0, 0.2309], ["Pd", "4i", 0.3707, 0, 0.7934], ["In", "2a", 0, 0, 0], ["In", "4i", 0.1469, 0, 0.437]]}}, "notes_on_the_results": {"notes": ["The relaxed crystal is itself among the listed phases, one from Alexandria.", "No lower state came from starting with parallel or opposed spins. The first, coarse run had moments, which died in the relaxation."]}, "run_times": {"relaxation_and_ground_state": ["The learned potential PET-MAD, first guess at the structure, which DFT may not use (7 atoms): 15 s on 4 vCPUs (AMD EPYC).", "r²SCAN single point, 9 runs (7 atoms): from 12 s (192 k-points, light settings) to 28 s (192 k-points, spin-polarised, light settings) on 4 vCPUs (AMD EPYC), summing to 2.8 min.", "r²SCAN single point, 4 runs (14 atoms, spin-polarised, light settings): from 9 s to 16 s (both of those: 96 k-points) on 16 vCPUs (AMD EPYC), summing to 53 s.", "r²SCAN relaxation (7 atoms, 192 k-points, spin-polarised, 6 steps): 26 s on 16 vCPUs (AMD EPYC).", "r²SCAN single point with band energies (7 atoms, 240 k-points, bands at 320 k-points): 12 s on 16 vCPUs (AMD EPYC).", "Together these used 36 vCPU-minutes."]}}